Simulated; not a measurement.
{"formula": "Ti6CuSb2", "space_group": "P-62m", "property": "plasma frequency and Fermi velocity", "method": {"name": "r²SCAN", "program": "The DFT code and BoltzTraP2 26.3.1", "known_error": "In our tests on 28 metals, its plasma frequencies missed the measured ones by 13% in the median and were mostly too high, most of all in the magnets Fe and FeSn, at 1.7 and 2.6 times the measured."}, "notes": ["BoltzTraP2 interpolated the bands from 298 irreducible k-points. The sums over the Fermi surface are at 300 K, without spin–orbit coupling. The plasma frequency is Drude's, unscreened. All electrons are taken to have one mean free path λ, which isn't calculated. Correlations that make electrons heavier are left out.", "These are the figures of the magnetic order that is given, and can change much with that order."], "caution": "The crystal's structure or ground state is in some doubt; see the notes after the results.", "structure": {"cell": {"a": 7.195, "c": 3.543}, "sites": [["Ti", "3f", 0.3951, 0, 0], ["Ti", "3g", 0.7608, 0, 0.5], ["Cu", "1a", 0, 0, 0], ["Sb", "2d", "1/3", "2/3", 0.5]], "relaxed_in": "r²SCAN", "starting_structure": "a calculated one from the Open Quantum Materials Database"}, "values": {"plasma_frequency_eV": 2.36, "rms_fermi_velocity_1e5_m_per_s": 2.24, "resistivity_times_mean_free_path_1e-16_ohm_m2": 20.8, "lowest_plasma_frequency_eV": 1.22, "highest_plasma_frequency_eV": 3.7, "resistivity_times_mean_free_path_along_best_axis_1e-16_ohm_m2": 8.77, "resistivity_times_mean_free_path_along_worst_axis_1e-16_ohm_m2": 66.5}, "ground_state": {"method": "r²SCAN", "program": "dft", "energy_above_hull_meV_per_atom": 22, "magnetic_order": "antiferromagnetic", "kind_of_order_is_decided_in_this_method": false}, "notes_on_the_results": {"notes": ["The plasma frequency is 1.22 eV in the ab plane and 3.70 along c, with a root mean square of 2.36. On their own k-mesh, these sums have 0.75 states per eV and atom at the Fermi level.", "The resistivity times λ is 66.5 × 10⁻¹⁶ Ω m² in the ab plane and 8.77 along c, with a harmonic mean of 20.8.", "The remaining notes are on the crystal's structure and ground state.", "The magnetic order is undecided, since the lowest states are too close to rank with confidence. Only some starts reach its moments, and DFT often gives such a metal moments that the real one lacks, so this one's may not be real."]}, "run_times": {"this_property": ["r²SCAN single point with band energies, 5 runs (18 atoms, 512 k-points, spin-polarised): from 2.1 min (bands at 48 k-points) to 4.4 min (bands at 320 k-points) on 16 vCPUs (AMD EPYC), summing to 16 min.", "BoltzTraP2, band interpolation and Boltzmann transport, 3 runs (18 atoms, 20 bands): from 6 s (129 irreducible k-points) to 7 s (298 irreducible k-points) on 4 vCPUs (AMD EPYC), summing to 20 s.", "Together these used 4.2 vCPU-hours."]}}